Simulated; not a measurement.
{"formula": "CsKMoBr6", "space_group": "P312", "property": "altermagnetism and spin splitting", "method": {"name": "r²SCAN+U+rVV10 (U = 2.7 eV on Mo)", "program": "dft", "known_error": "Its classing of a given order agreed with a second analysis for all 137 antiferromagnets in our tests, so it is as sure as the calculated order and structure."}, "notes": ["These values belong to the calculated collinear order, which may well not be the real one, and another order would have others.", "In the calculated order, spins are opposed in all of the Mo–Mo pairs at 6.81 Å and in none at 7.86 Å. The real crystal's pattern can be another.", "The remaining notes are on the crystal's structure and ground state.", "r²SCAN+U+rVV10 can choose the wrong magnetic order, or give one to a crystal that really has none."], "caution": "The crystal's structure or ground state is in some doubt; see the notes after the results.", "values": {"is_altermagnet": false, "largest_spin_moment_within_a_sphere_μB": 1.63}, "structure": {"cell": {"a": 7.86, "c": 6.81}, "sites": [["Cs", "1a", 0, 0, 0], ["K", "1d", "1/3", "2/3", 0.5], ["Mo", "1f", "2/3", "1/3", 0.5], ["Br", "6l", 0.4061, 0.0647, 0.7192]], "relaxed_in": "r²SCAN+U+rVV10 (U = 2.7 eV on Mo)", "starting_structure": "a calculated one from the Alexandria database"}, "ground_state": {"method": "r²SCAN+U+rVV10", "program": "dft", "energy_above_hull_meV_per_atom": 123, "magnetic_order": "antiferromagnetic", "kind_of_order_is_decided_in_this_method": false}, "notes_on_the_results": {"notes": ["It isn't an altermagnet, since a translation takes one spin's atoms to the other's, which makes the two spins' bands the same at every k-point. None of the orders that were searched is one.", "The remaining notes are on the crystal's structure and ground state.", "The magnetic order is undecided, since the lowest states are too close to rank with confidence.", "The gap depends on the order: in r²SCAN+U+rVV10 and on the same k-points, another state, with a net moment of 2.0 μB per formula unit, has a gap that is 0.20 eV narrower.", "The gap in r²SCAN+U+rVV10 may be too narrow, but a U on Mo or W can also open a gap in a crystal that is really a metal."]}}